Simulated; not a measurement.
{"formula": "Mg2ScTaO6", "space_group": "R3", "property": "relaxed structure and formation energy", "method": {"name": "r²SCAN", "program": "dft", "known_error": "On oxides and halides in our tests, it missed measured formation enthalpies by 0.07 eV per atom and volumes by 1% on average. Its competing phases and elements may have used any of our builds. Put on one zero, their energies agreed within 0.13 meV per atom in nine of ten, but about one magnetic run in fifty ended in another state."}, "notes": ["A learned potential took the relaxation's first steps, and DFT finished it. No distortion of lower symmetry was looked for, except any that an order of spins or orbitals brings, so the crystal may be unstable against one.", "The values with spin–orbit coupling rest on a further run, with no atom moved. All the others leave it out.", "The hull is built from a list of measured and predicted phases of these elements, in the same method. Most of those were relaxed by a learned potential and then loosely by DFT, which in a few left the potential's cell as it was.", "In our tests the cohesive energies of 22 transition metals missed by 0.4 eV per atom on average, and a compound carries its elements' errors in proportion.", "A label such as Mg1 counts that element's sites, in the structure's order.", "The formation energy is relative to hcp Mg, hcp Sc (ferromagnetic in r²SCAN, unlike the real metal; the moments lower that metal by about 40 meV per Sc atom), bcc Ta and O₂ molecules.", "Our list of phases has no other structure of this formula, so none was compared.", "In a wide-gap oxide of Ti, V, Nb, Ta, Mo or W, the gap in r²SCAN is typically 0 to 15% below the measured edge of absorption, by our tests.", "With spin–orbit coupling a gap in r²SCAN is usually too narrow, so it needn't be nearer the real one than the gap without."], "values": {"formation_energy_eV_per_atom": -3.273, "energy_above_hull_meV_per_atom": 15, "cohesive_energy_eV_per_atom": 6.52, "band_gap_eV": 4.94, "gap_is_direct": false, "least_direct_gap_eV": 5.06, "density_g_per_cm3": 5.61, "volume_Å3_per_atom": 10.97, "magnetic_order": "none", "formation_energy_with_spin_orbit_eV_per_atom": -3.272, "band_gap_with_spin_orbit_eV": 4.83, "least_direct_gap_with_spin_orbit_eV": 4.96, "dimensions_of_bonding": 3, "is_polar": true, "nearest_neighbours_Å": {"Ta–O": 1.93, "Mg–O": 2.02, "Sc–O": 2.03}, "neighbours": {"Mg1": "6 O (3 at 2.07 and 3 at 2.17 Å) [MgO₆ octahedron, angles 76 to 104°]", "Mg2": "6 O (3 at 2.02 and 3 at 2.20 Å) [MgO₆ octahedron, angles 79 to 105°]", "Sc": "6 O (3 at 2.03 and 3 at 2.22 Å) [ScO₆ octahedron, angles 79 to 102°]", "Ta": "6 O (3 at 1.93 and 3 at 2.06 Å) [TaO₆ octahedron, angles 80 to 100°]", "O1": "1 Ta at 1.93 Å, 2 Mg at 2.07 and 2.20 Å and 1 Sc at 2.22 Å", "O2": "2 Mg at 2.02 and 2.17 Å, 1 Sc at 2.03 Å and 1 Ta at 2.06 Å"}, "shortest_distances_of_other_pairs_Å": {"Mg–Ta": 2.91, "Mg–Sc": 3.0, "Sc–Ta": 3.77, "Mg–Mg": 3.8}, "lowest_mixture_of_other_formulas": [{"formula": "Mg4Ta2O9", "space_group": "P-3c1", "share_of_atoms": 0.75, "formation_energy_eV_per_atom": -3.098, "structure_is_from": "the Materials Project"}, {"formula": "Sc2O3", "space_group": "Ia-3", "share_of_atoms": 0.25, "formation_energy_eV_per_atom": -3.857, "structure_is_from": "the Materials Project"}], "energy_above_that_mixture_meV_per_atom": 15}, "structure": {"cell": {"a": 5.201, "c": 14.052}, "sites": [["Mg", "3a", 0, 0, 0], ["Mg", "3a", 0, 0, 0.499], ["Sc", "3a", 0, 0, 0.7123], ["Ta", "3a", 0, 0, 0.2074], ["O", "9b", 0.0327, 0.3444, 0.2715], ["O", "9b", 0.0408, 0.6709, 0.7756]], "relaxed_in": "r²SCAN", "before_relaxation": {"source": "a calculated one from the Alexandria database", "space_group": "R3", "cell": {"a": 5.251, "c": 14.206}, "sites": [["Mg", "3a", 0, 0, 0], ["Mg", "3a", 0, 0, 0.499], ["Sc", "3a", 0, 0, 0.7127], ["Ta", "3a", 0, 0, 0.2076], ["O", "9b", 0.0333, 0.3436, 0.2719], ["O", "9b", 0.0416, 0.6728, 0.7759]]}}, "notes_on_the_results": {"notes": ["Through its 6 O, Mg1 shares a face with 1 Ta, edges with 3 Sc, and corners with 6 Mg (Mg–O–Mg 127 to 130°) and 3 Ta. Through its 6 O, Mg2 shares a face with 1 Sc, edges with 3 Ta, and corners with 6 Mg (Mg–O–Mg 127 to 130°) and 3 Sc. Through its 6 O, Sc shares a face with 1 Mg, edges with 3 Mg, and corners with 3 Mg and 6 Ta. Through its 6 O, Ta shares a face with 1 Mg, edges with 3 Mg, and corners with 3 Mg and 6 Sc.", "No moments survive from a start with parallel spins.", "The band gap is indirect, from a point near k = (0, 0, 0.56) to a point near k = (0.41, 0.26, 0.06). The least direct gap lies at a point near k = (0.41, 0.22, 0.16). Here k is in the reciprocal axes of the conventional cell."]}, "run_times": {"relaxation_and_ground_state": ["The learned potential PET-MAD, first guess at the structure, which DFT may not use (10 atoms): 16 s on 4 vCPUs (AMD EPYC).", "r²SCAN single point, 3 runs (10 atoms): from 6 s (4×4×4 k-mesh) to 15 s (7×7×7 k-mesh) on 4 vCPUs (AMD EPYC), summing to 32 s.", "r²SCAN relaxation (10 atoms, 98 k-points, 5 steps): 13 s on 4 vCPUs (AMD EPYC).", "r²SCAN single point with band energies, 3 runs (10 atoms, 98 k-points): from 8 s (bands at 30 k-points) to 18 s (bands at 92 k-points) on 4 vCPUs (AMD EPYC), summing to 38 s.", "r²SCAN+SOC single point with band energies (10 atoms, 4×4×4 k-mesh, bands at 12 k-points): 21 s on 4 vCPUs (AMD EPYC).", "r²SCAN+SOC single point with band energies (10 atoms, 4×4×4 k-mesh, with a search for the band edges over many further k-points): 7 s on 16 vCPUs (AMD EPYC).", "Together these used 9.9 vCPU-minutes."]}}